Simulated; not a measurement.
{"formula": "LuMoO4Br", "space_group": "P-1", "property": "surface energy and band edges", "of": {"face": "(0 0 1)", "termination": "O, with Br at 0.29 Å and Mo at 1.76 Å beneath it as cut"}, "method": {"name": "r²SCAN on a slab, with HSE06 for the band edges that are marked so", "program": "dft", "known_error": "In our tests on ten faces, ionisation energies were on average 0.4 eV off in HSE06 and 0.8 in r²SCAN, and up to 1.1 and 1.7 too low (MgO), and seven faces' affinities 0.3 and 0.4 eV off on average, and up to 0.9 and 1.2; the surface energy is untested."}, "notes": ["The band edges are the crystal's own, and leave out the face's states in the gap.", "The cut isn't flat, but goes round some atoms.", "The cut breaks 4.1 Lu–Br (2.89 Å) and 4.1 Lu–O (2.25 Å) bonds per nm², for the two new faces together.", "The slab is bare and stoichiometric. A learned potential (PET-OMat) chose its cut and starting positions, from which r²SCAN relaxed it, with its middle held. A reconstruction may have been missed.", "The remaining notes are on the crystal's structure and ground state.", "The gap in r²SCAN is typically 20 to 30% too narrow, by our tests."], "caution": "Some of these results are doubtful; see the notes after them.", "structure": {"cell": {"a": 6.898, "b": 7.149, "c": 10.682, "alpha": 102.41, "beta": 108.07, "gamma": 95.56}, "sites": [["Lu", "2i", 0.1231, 0.3335, 0.2339], ["Lu", "2i", 0.1693, 0.0949, 0.7308], ["Mo", "2i", 0.2249, 0.8171, 0.1342], ["Mo", "2i", 0.2713, 0.582, 0.6269], ["O", "2i", 0.0893, 0.0093, 0.1859], ["O", "2i", 0.1546, 0.625, 0.1992], ["O", "2i", 0.1569, 0.7754, 0.7043], ["O", "2i", 0.1517, 0.7365, 0.9571], ["O", "2i", 0.1669, 0.5006, 0.4477], ["O", "2i", 0.2295, 0.3877, 0.6969], ["O", "2i", 0.4622, 0.3468, 0.331], ["O", "2i", 0.4932, 0.8952, 0.204], ["Br", "2i", 0.2345, 0.9881, 0.4776], ["Br", "2i", 0.3132, 0.2782, 0.0148]], "relaxed_in": "r²SCAN", "starting_structure": "a calculated one from the Materials Project", "slab": {"atoms": 84, "thickness_A": 29.4, "surface_cell": {"a": 6.9, "b": 7.15, "gamma": 95.6}}}, "values": {"surface_energy_J_per_m2": 0.46, "ionisation_energy_eV": 8.33, "electron_affinity_eV": 6.05, "ionisation_energy_hse06_eV": 8.83, "electron_affinity_hse06_eV": 5.81, "gap_at_face_eV": 1.89, "filled_surface_states_above_valence_top_eV": 0.39, "tensile_surface_stress_averaged_over_directions_N_per_m": 0.3, "outer_atoms_move_out_from_slab_middle_A": {"O": -0.2}}, "ground_state": {"method": "r²SCAN", "program": "dft", "energy_above_hull_meV_per_atom": 0, "magnetic_order": "none"}, "notes_on_the_results": {"notes": ["Relaxing moves Br atoms by up to 2.3 Å, so the values are of a face that has rearranged, and may no longer end as it was cut.", "Another cut of this face gives 0.51 J/m²."]}, "run_times": {"this_property": ["The learned potential PET-OMat, first guess at the structure, which DFT may not use (28 atoms): 10 s on 4 vCPUs (AMD EPYC).", "The learned potential PET-OMat, screening and relaxations of candidate slabs, 4 runs: from 3.0 min (at most 128 atoms, 1 face) to 15 min (at most 128 atoms, 14 faces) on 16 vCPUs (AMD EPYC), summing to 27 min.", "r²SCAN relaxation in a fixed cell, 8 runs (cell with vacuum): from 51 s (56 atoms, 6 k-points, 8 steps) to 2.4 min (84 atoms, 6 k-points, 9 steps) on 16 vCPUs (Intel Xeon), summing to 13 min.", "r²SCAN single point, 15 runs: from 8 s (28 atoms, 24 k-points) to 64 s (84 atoms, 6 k-points, cell with vacuum) on 16 vCPUs (Intel Xeon), summing to 7.0 min.", "r²SCAN single point with band energies, 5 runs: from 13 s (28 atoms, 24 k-points, bands at 1 k-point) to 2.9 min (84 atoms, 6 k-points, bands at 17 k-points, cell with vacuum) on 16 vCPUs (Intel Xeon), summing to 9.2 min.", "r²SCAN single point with band energies (28 atoms, 18 k-points, bands at 1 k-point): 32 s on 4 vCPUs (Intel Xeon).", "HSE06 single point with band energies (28 atoms, 24 k-points, bands at 2 k-points): 72 s on 32 vCPUs (Intel Xeon).", "HSE06 single point, 4 runs (56 atoms, 4 k-points, cell with vacuum): 85 s to 2.3 min each on 16 vCPUs (Intel Xeon), summing to 7.5 min.", "Together these used 18 vCPU-hours.", "These runs were for 4 cuts of its faces together."]}}